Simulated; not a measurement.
{"conductor": "Rh (fcc)", "space_group": "Fm-3m (225)", "shape": "a free-standing (111) film", "atoms_in_the_bare_cut's_repeat": "Rh3", "cover_on_the_upper_face": "Cl", "nominal_thickness_nm_at_r²SCAN's_lattice": 0.66, "series": ["The (111) films of Rh (fcc), with Cl on the upper face", "Covers on the 0.66 nm (111) film of Rh (fcc)"], "about": "The ballistic conductance counts the channels that are open along the current, with the atoms at rest. It's the most that this perfect periodic structure could pass, with ideal contacts, and isn't a resistivity: a real line conducts far less once it's longer than a mean free path, and roughness can scatter its surface's states most.", "method": "Plane-wave PAW DFT in VASP, in r²SCAN, PBEsol and RPBE, at 450 eV, with the datasets Cl and Rh_pv, about 13 Å of vacuum and no dipole correction. The structure is r²SCAN's, and in PBEsol and RPBE it's scaled evenly to that method's own bulk volume, without being relaxed again. The self-consistent run, which gives the work function, has a Gaussian smearing of 0.06 eV, and k-points that span 60 Å or more. In its fixed potential we took the bands and their slopes at 1410 k-points in r²SCAN, on a mesh that is 3 times as fine near the Fermi level. Our own script then continued each level linearly across its cell of that mesh, found the chemical potential at 300 K, and averaged the number of open channels over the electrons' energies. The bulk's values are calculated likewise, along the same direction. The nominal thickness is that of a layer that holds the conductor's atoms at the bulk's mean volume for an atom. The adsorption energy is over the bare film and half of a molecule of Cl2, at 0 K and with no zero-point energy, so a negative one binds. 1 fΩ m² is 10⁻¹⁵ Ω m², and one quantum is 77.5 µS.", "structure_found_by": "It's a flat cut through the crystal. It keeps r²SCAN's bulk lattice along its plane, in the shortest repeat. PBEsol relaxed all its atoms, both as cut and from a shaken start with no symmetry. The shaken one ended no lower, to within 4 meV, so r²SCAN then relaxed the other. Longer repeats and other packings weren't searched, so it needn't be the lowest form, and a real film might reconstruct or break up. One Cl atom in each 2 of those repeats was then set on the upper face at 6 places in turn, and the whole film was shaken and relaxed in PBEsol. Those ended up to 0.10 eV apart, and r²SCAN relaxed the lowest, in any symmetry that it nearly had and that cost it no energy. It did the same for the next that was over 0.02 eV higher, and this is the lower of the two. Other coverages, other orders and starts beneath the face weren't tried. The cover has one atom in every 2 repeats of the bare film, or 8.0 per nm². It's perfectly ordered, so it changes the bands but scatters nothing. Its atoms lie 2.7 Å apart, in rows that are 4.7 Å apart and run at 60° to [10-1] and 30° to [1-21]. r²SCAN's relaxation has 0.1 eV of smearing, and k-points that span 40 Å or more. With those it also tried a start with parallel moments and one with mixed signs. No moment of 0.1 μB stayed that lowers the cell by 3 meV, so the final runs start with no spin.", "tests": "Our sums gave free electrons' exact conductance within 1% in one, two and three dimensions, but they can miscount at a node or a small gap, usually upwards, unless the mesh there is very fine. Several metals' bulk conductances are within about 1% of those that a second code, our DFT code, gave by another method, and CoSi's and CuAl2's within 3%. A finer mesh moved most tested bulks' by at most about 1%. In seven films, of Cu, Ru, Mo, NiAl, MoP, CoSi and NbAs, a cutoff of 600 eV, 5 Å more vacuum, denser k-points or a finer mesh for the bands moved r²SCAN's conductance by at most 1.1%, its excess energy by 0.4% and its work function by 0.03 eV (0.7%). ", "lab_check": "The conductance hasn't been checked against measurements. The work functions missed our check, on 24 clean faces of ten elements, in films of 1.5 nm or more, against Derry, Kern and Worth's recommended values (as arXiv:1902.07811 quotes them). On average r²SCAN's were 0.28 eV (5.9%) off, PBEsol's 0.20 eV (4.2%) and RPBE's 0.41 eV (8.7%), mostly too low, where our mark was 5%. Their changes between faces were 38 to 43% off, against a mark of 35%, though about 89% had the right sign.", "results": {"r²SCAN": {"ballistic_conductance_along": {"[10-1]": {"in_quanta_of_2e2_over_h_per_nm_of_width": 13.3, "per_area_of_the_cross_section_per_fOhm_m2": 1.57, "the_bulk's_per_fOhm_m2": 2.31, "over_the_bulk's": 0.678, "over_the_bare_film's": 0.746, "quanta_with_the_chemical_potential_shifted_by_eV": {"-0.2": 13.8, "-0.1": 14.0, "+0.1": 12.3, "+0.2": 12.4}, "conductivity_over_the_bulk's_if_all_states_had_one_lifetime": 0.44}, "[1-21]": {"in_quanta_of_2e2_over_h_per_nm_of_width": 13.9, "per_area_of_the_cross_section_per_fOhm_m2": 1.63, "the_bulk's_per_fOhm_m2": 2.31, "over_the_bulk's": 0.707, "over_the_bare_film's": 0.802, "quanta_with_the_chemical_potential_shifted_by_eV": {"-0.2": 14.6, "-0.1": 14.4, "+0.1": 12.9, "+0.2": 13.1}, "conductivity_over_the_bulk's_if_all_states_had_one_lifetime": 0.469}}, "density_of_states_at_the_chemical_potential_per_eV_and_atom_of_the_conductor": 1.45, "the_bulk's_density_of_states": 1.23, "mean_of_the_two_faces'_work_functions_eV": 5.14, "adsorption_energy_eV_per_atom": -1.37}, "PBEsol": {"lengths_scaled_by": 0.9935, "ballistic_conductance_along": {"[10-1]": {"in_quanta_of_2e2_over_h_per_nm_of_width": 13.5, "per_area_of_the_cross_section_per_fOhm_m2": 1.6, "the_bulk's_per_fOhm_m2": 2.33, "over_the_bulk's": 0.689, "over_the_bare_film's": 0.756, "quanta_with_the_chemical_potential_shifted_by_eV": {"-0.2": 14.0, "-0.1": 14.3, "+0.1": 12.8, "+0.2": 13.0}, "conductivity_over_the_bulk's_if_all_states_had_one_lifetime": 0.446}, "[1-21]": {"in_quanta_of_2e2_over_h_per_nm_of_width": 14.1, "per_area_of_the_cross_section_per_fOhm_m2": 1.66, "the_bulk's_per_fOhm_m2": 2.32, "over_the_bulk's": 0.717, "over_the_bare_film's": 0.808, "quanta_with_the_chemical_potential_shifted_by_eV": {"-0.2": 14.7, "-0.1": 14.7, "+0.1": 13.5, "+0.2": 13.6}, "conductivity_over_the_bulk's_if_all_states_had_one_lifetime": 0.478}}, "density_of_states_at_the_chemical_potential_per_eV_and_atom_of_the_conductor": 1.47, "the_bulk's_density_of_states": 1.24, "mean_of_the_two_faces'_work_functions_eV": 5.12, "adsorption_energy_eV_per_atom": -1.41}, "RPBE": {"lengths_scaled_by": 1.0128, "ballistic_conductance_along": {"[10-1]": {"in_quanta_of_2e2_over_h_per_nm_of_width": 13.3, "per_area_of_the_cross_section_per_fOhm_m2": 1.55, "the_bulk's_per_fOhm_m2": 2.26, "over_the_bulk's": 0.684, "over_the_bare_film's": 0.756, "quanta_with_the_chemical_potential_shifted_by_eV": {"-0.2": 13.5, "-0.1": 14.0, "+0.1": 12.6, "+0.2": 12.9}, "conductivity_over_the_bulk's_if_all_states_had_one_lifetime": 0.44}, "[1-21]": {"in_quanta_of_2e2_over_h_per_nm_of_width": 13.8, "per_area_of_the_cross_section_per_fOhm_m2": 1.6, "the_bulk's_per_fOhm_m2": 2.26, "over_the_bulk's": 0.711, "over_the_bare_film's": 0.807, "quanta_with_the_chemical_potential_shifted_by_eV": {"-0.2": 14.3, "-0.1": 14.3, "+0.1": 13.2, "+0.2": 13.3}, "conductivity_over_the_bulk's_if_all_states_had_one_lifetime": 0.468}}, "density_of_states_at_the_chemical_potential_per_eV_and_atom_of_the_conductor": 1.65, "the_bulk's_density_of_states": 1.38, "mean_of_the_two_faces'_work_functions_eV": 4.99, "adsorption_energy_eV_per_atom": -0.89}}, "agreement_on_the_conductance_per_area": {"[10-1]": {"range_across_methods_as_percent_of_their_mean": 4, "it_is": "below the bulk's in every method"}, "[1-21]": {"range_across_methods_as_percent_of_their_mean": 4, "it_is": "below the bulk's in every method"}}, "inside_the_film": {"about": "In r²SCAN. The shares of the conductance along [10-1] weigh each state by its projections on the atoms' spheres, which favour d orbitals.", "layers": 3, "spacings_of_the_top_layers_in_the_bulk_and_here_A": [[2.197, 2.14], [2.197, 2.155]], "the_cover": {"atoms_per_nm2": 8.0, "height_over_the_conductor's_highest_atom_A": 1.93, "bonds_within_1.25_times_its_shortest_A": {"Rh": [2.38, 2.56, 2.56]}, "percent_of_the_conductance": 2.8}, "percent_of_the_conductance_by_layer_from_the_top": [["Rh2", 29.9], ["Rh2", 34.0], ["Rh2", 33.4]]}, "structure_in_r²SCAN": {"repeat_A": [[4.0353, 2.3298, 0.0], [-1.3451, 2.3298, 0.0]], "currents'_directions": {"[10-1]": [1.0, 0.0, 0.0], "[1-21]": [0.0, -1.0, 0.0]}, "atoms_A": [["Rh", 2.65, 1.497, 7.517], ["Rh", 1.296, 0.715, 9.745], ["Rh", -0.049, -0.061, 11.815], ["Rh", 3.999, 3.829, 7.551], ["Rh", 2.638, 3.044, 9.633], ["Rh", 1.26, 2.248, 11.843], ["Cl", 2.811, 1.59, 13.77]]}, "notes_on_the_results": {"doubts": ["Cl atoms this close in their rows probably repel one another, so they bind more weakly than in a sparser cover, and their overlap may be much of the change in conductance."]}, "run_times": ["r²SCAN relaxation of a bulk crystal, in VASP, 2 runs (1 atoms): 15 to 30 s each on 16 vCPUs (AMD EPYC).", "r²SCAN bands of a bulk crystal, in VASP (1 atoms): 231 s on 16 vCPUs (Intel Xeon).", "PBEsol relaxation of a bulk crystal, in VASP, 2 runs (1 atoms): 5 to 12 s each on 16 vCPUs (AMD EPYC).", "PBEsol bands of a bulk crystal, in VASP (1 atoms): 99 s on 16 vCPUs (AMD EPYC).", "RPBE relaxation of a bulk crystal, in VASP, 2 runs (1 atoms): 14 to 16 s each on 16 vCPUs (AMD EPYC).", "RPBE bands of a bulk crystal, in VASP (1 atoms): 103 s on 16 vCPUs (AMD EPYC).", "PBEsol relaxation of a film, in VASP, 10 runs (3 to 7 atoms): 28 to 506 s each on 16 vCPUs (AMD EPYC, Intel Xeon).", "r²SCAN relaxation of a film, in VASP, 3 runs (3 to 7 atoms): 98 to 2,356 s each on 16 vCPUs (AMD EPYC, Intel Xeon).", "r²SCAN single point of a film, in VASP, 7 runs (3 to 7 atoms): 114 to 851 s each on 16 vCPUs (AMD EPYC, Intel Xeon).", "r²SCAN bands of a film, in VASP, 2 runs (3 to 7 atoms): 680 to 7,560 s each on 16 vCPUs (AMD EPYC, Intel Xeon).", "r²SCAN single point of a bulk crystal, in VASP (1 atoms): 71 s on 16 vCPUs (Intel Xeon).", "PBEsol bands of a film, in VASP, 2 runs (3 to 7 atoms): 296 to 1,678 s each on 16 vCPUs (AMD EPYC).", "PBEsol single point of a bulk crystal, in VASP (1 atoms): 22 s on 16 vCPUs (AMD EPYC).", "RPBE bands of a film, in VASP, 2 runs (3 to 7 atoms): 202 to 2,286 s each on 16 vCPUs (AMD EPYC).", "RPBE single point of a bulk crystal, in VASP (1 atoms): 17 s on 16 vCPUs (AMD EPYC).", "PBEsol relaxation of a film, in VASP, which ended unfinished, 2 runs (7 atoms): 940 to 1,397 s each on 16 vCPUs (AMD EPYC).", "r²SCAN relaxation of a molecule, in VASP, 2 runs (2 atoms): 20 to 36 s each on 16 vCPUs (Intel Xeon).", "r²SCAN single point of a molecule, in VASP (2 atoms): 18 s on 16 vCPUs (AMD EPYC).", "PBEsol single point of a film, in VASP (3 atoms): 37 s on 16 vCPUs (AMD EPYC).", "PBEsol relaxation of a molecule, in VASP, 2 runs (2 atoms): 10 to 11 s each on 16 vCPUs (Intel Xeon).", "PBEsol single point of a molecule, in VASP (2 atoms): 6 s on 16 vCPUs (Intel Xeon).", "RPBE single point of a film, in VASP (3 atoms): 62 s on 16 vCPUs (AMD EPYC).", "RPBE relaxation of a molecule, in VASP, 2 runs (2 atoms): 8 to 14 s each on 16 vCPUs (AMD EPYC).", "RPBE single point of a molecule, in VASP (2 atoms): 9 s on 16 vCPUs (AMD EPYC)."]}